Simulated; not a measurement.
{"formula": "Li2Th(AsO4)2", "space_group": "P2_1/c", "property": "electric field gradients and quadrupole couplings", "method": {"name": "r²SCAN", "program": "dft", "known_error": "In our tests on 74 crystals, 83 quadrupole couplings of various elements lay typically 10% from the measured ones, and within 25% four times in five, though small ones can be far off."}, "notes": ["The gradients are for atoms at rest. Vzz is the tensor's principal value of largest size. A coupling is the size of eQVzz/h, for the isotope's tabulated quadrupole moment Q (Stone, IAEA, INDC(NDS)-0833, 2021). A site's number counts its element's sites in the structure's order.", "Spin–orbit coupling is left out, which can move the gradients at and beside Th. In our tests it moved some heavy elements' by next to nothing, and Bi's in Bi₂Se₃ by over half.", "We haven't compared a gradient at Th with measurement, so the known error doesn't cover it.", "The remaining notes are on the crystal's structure and ground state.", "The gap in r²SCAN is typically 20 to 30% too narrow, by our tests."], "structure": {"cell": {"a": 9.069, "b": 13.746, "c": 5.65, "beta": 106.06}, "sites": [["Li", "4e", 0.1047, 0.2473, 0.413], ["Li", "4e", 0.2354, 0.0652, 0.7108], ["Th", "4e", 0.3742, 0.6347, 0.5676], ["As", "4e", 0.1387, 0.6224, 0.9082], ["As", "4e", 0.3737, 0.1337, 0.2753], ["O", "4e", 0.047, 0.1473, 0.6373], ["O", "4e", 0.1867, 0.5485, 0.704], ["O", "4e", 0.2033, 0.1853, 0.2047], ["O", "4e", 0.2171, 0.5754, 0.192], ["O", "4e", 0.2298, 0.7254, 0.8497], ["O", "4e", 0.3965, 0.0549, 0.0526], ["O", "4e", 0.4225, 0.0916, 0.5669], ["O", "4e", 0.5096, 0.2149, 0.2369]], "relaxed_in": "r²SCAN", "starting_structure": "a measured one from the Crystallography Open Database"}, "values": {"sites": {"Li1": {"Vzz_1e21_V_per_m2": 0.195, "asymmetry": 0.48, "isotope": "7Li", "quadrupole_coupling_size_MHz": 0.189, "highest_NQR_line_MHz": 0.098}, "Li2": {"Vzz_1e21_V_per_m2": -0.131, "asymmetry": 0.66, "isotope": "7Li", "quadrupole_coupling_size_MHz": 0.127, "highest_NQR_line_MHz": 0.068}, "Th": {"Vzz_1e21_V_per_m2": 22.3, "asymmetry": 0.43, "isotope": "229Th", "quadrupole_coupling_size_MHz": 1674, "highest_NQR_line_MHz": 486}, "As1": {"Vzz_1e21_V_per_m2": -6.66, "asymmetry": 0.73, "Vzz_axis": "at 21° to its shortest bond (to O)", "isotope": "75As", "quadrupole_coupling_size_MHz": 50.1, "highest_NQR_line_MHz": 27.2}, "As2": {"Vzz_1e21_V_per_m2": 8.0, "asymmetry": 0.76, "Vzz_axis": "at 89° to its shortest bond (to O)", "isotope": "75As", "quadrupole_coupling_size_MHz": 60.2, "highest_NQR_line_MHz": 32.9}, "O1": {"Vzz_1e21_V_per_m2": 13.0, "asymmetry": 0.1, "isotope": "17O", "quadrupole_coupling_size_MHz": 8.06, "highest_NQR_line_MHz": 2.41}, "O2": {"Vzz_1e21_V_per_m2": 11.8, "asymmetry": 0.06, "isotope": "17O", "quadrupole_coupling_size_MHz": 7.3, "highest_NQR_line_MHz": 2.19}, "O3": {"Vzz_1e21_V_per_m2": 13.1, "asymmetry": 0.04, "isotope": "17O", "quadrupole_coupling_size_MHz": 8.08, "highest_NQR_line_MHz": 2.42}, "O4": {"Vzz_1e21_V_per_m2": 12.3, "asymmetry": 0.21, "isotope": "17O", "quadrupole_coupling_size_MHz": 7.64, "highest_NQR_line_MHz": 2.27}, "O5": {"Vzz_1e21_V_per_m2": 11.1, "asymmetry": 0.16, "isotope": "17O", "quadrupole_coupling_size_MHz": 6.89, "highest_NQR_line_MHz": 2.06}, "O6": {"Vzz_1e21_V_per_m2": 11.6, "asymmetry": 0.14, "isotope": "17O", "quadrupole_coupling_size_MHz": 7.19, "highest_NQR_line_MHz": 2.15}, "O7": {"Vzz_1e21_V_per_m2": 13.2, "asymmetry": 0.17, "isotope": "17O", "quadrupole_coupling_size_MHz": 8.18, "highest_NQR_line_MHz": 2.44}, "O8": {"Vzz_1e21_V_per_m2": 11.0, "asymmetry": 0.29, "isotope": "17O", "quadrupole_coupling_size_MHz": 6.79, "highest_NQR_line_MHz": 2.0}}}, "ground_state": {"method": "r²SCAN", "program": "dft", "energy_above_hull_meV_per_atom": 1, "magnetic_order": "none"}, "notes_on_the_results": {"notes": ["By Löwdin's projections, As1's p orbital along the axis of Vzz holds 0.67 electrons, and the two across it 0.67 each on average; As2's p orbital along the axis of Vzz holds 0.67 electrons, and the two across it 0.66 each on average. These counts move charge from anions to cations, so they compare only between sites with like neighbours, and to about 0.03 electron. In our tests an imbalance of under 0.2 electron followed the gradient poorly."]}, "run_times": {"this_property": ["r²SCAN single point with electric field gradients (52 atoms, 64 k-points): 34 s on 16 vCPUs (AMD EPYC).", "r²SCAN single point (52 atoms, 64 k-points): 57 s on 16 vCPUs (AMD EPYC).", "Together these used 24 vCPU-minutes."]}}